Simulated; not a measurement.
{"formula": "HfCo4Ru", "space_group": "F-43m", "property": "orbital make-up of the electronic states", "method": {"name": "r²SCAN, with Löwdin's projections of the states", "program": "our DFT code", "known_error": "In our tests on 61 crystals, our DFT code and VASP agreed within 0.05 eV on a centre and 1 point on a share nine times in ten, but another choice of orbitals often changes a share by 10 to 60% of itself, and typically moves a centre by 0.1 eV, or by 0.3 for an early metal's d and 0.7 for a metal's p."}, "notes": ["Our DFT code projects the states on free atoms' orbitals, made orthogonal by Löwdin's method, and our own script averages over energy, so counts and shares are approximate.", "A shell's centre is the mean energy of the middle 80% of its filled states, over all its element's atoms, and its marks are the means around their 10% and 90% points. Its count includes its share of the bonds, so a formally empty shell has one too.", "Energies are from the Fermi level, and states are counted down to −12 eV, or −17 for Hf 5d. A shell may have gaps between its marks, so its centre is a mean and needn't be a level. Weight in a distant band can pull a mark far out, and the centre too.", "Densities of states are of both spins, and are converged to about 5%, except beside narrow peaks and in dips. Those at the Fermi level are averaged over about 0.1 eV, so beside a steep edge they take in its tail.", "The rest of the states lies in shells that aren't named, such as most elements' outer s, or in no orbital, as between the atoms. Most metals' empty p shells aren't projected on, so their neighbours' counts and shares take in part of that weight.", "These states are calculated without spin–orbit coupling, which would split Hf 5d.", "The remaining notes are on the crystal's structure and ground state.", "r²SCAN puts the magnetic metals Cr, Fe and Co too low in energy beside many of their compounds, so one that has been made can seem unstable, most of all where that element is among its competing phases.", "The magnetic orders were compared without spin–orbit coupling, which is strong on Ru, and can change which is lowest.", "r²SCAN can give a metal moments that are too large, or that the real one lacks, and can choose the wrong order."], "structure": {"cell": {"a": 6.744}, "sites": [["Hf", "4a", 0, 0, 0], ["Co", "16e", 0.6257, 0.6257, 0.6257], ["Ru", "4c", 0.25, 0.25, 0.25]], "relaxed_in": "r²SCAN", "starting_structure": "a calculated one from the Alexandria database"}, "values": {"filled_shells": {"Hf 5d": {"electrons_per_atom": 3.2, "centre_eV": -2.95, "lower_mark_eV": -5.4, "upper_mark_eV": -0.6}, "Co 3d": {"electrons_per_atom": 7.7, "centre_eV": -2.97, "lower_mark_eV": -4.9, "upper_mark_eV": -1.0}, "Ru 4d": {"electrons_per_atom": 7.4, "centre_eV": -2.54, "lower_mark_eV": -4.8, "upper_mark_eV": -0.8}}, "states_at_the_fermi_level_per_eV_per_atom": 0.98, "mean_states_per_eV_per_atom_in_ranges_from_the_fermi_level": {"−1.5 to 0 eV": 0.88, "−0.3 to 0 eV": 0.72, "0 to 0.3 eV": 1.13, "0 to 1.5 eV": 1.08}, "shares_at_the_fermi_level_percent": {"Co 3d": 61, "Ru 4d": 17, "Hf 5d": 14, "the rest": 8}, "states_at_the_fermi_level_per_eV_per_atom_of_its_element": {"Hf 5d": 0.81, "Co 3d": 0.89, "Ru 4d": 0.98}}, "ground_state": {"method": "r²SCAN", "program": "our DFT code", "energy_above_hull_meV_per_atom": 102, "magnetic_order": "ferromagnetic"}, "notes_on_the_results": {"notes": ["Within 1.5 eV of the Fermi level the density of states, per eV and atom and averaged over about 0.1 eV, is highest (1.62) at −1.20 eV. Within 1.5 eV of the Fermi level it is lowest (0.39) at −0.90 eV."]}, "run_times": {"this_property": ["Our DFT code, r²SCAN single point with density of states (6 atoms, 9×9×9 k-mesh, 17×17×17 k-mesh for the density of states, spin-polarised): 3.1 min on 4 vCPUs (Intel Xeon)."]}}